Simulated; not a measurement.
{"formula": "K2Sc2TeS6", "space_group": "C2/m", "property": "relaxed structure and formation energy", "method": {"name": "r²SCAN+rVV10", "program": "dft"}, "notes": ["A learned potential took the relaxation's first steps, and DFT finished it. No distortion of lower symmetry was looked for, except any that an order of spins or orbitals brings, so the crystal may be unstable against one.", "The values with spin–orbit coupling rest on a further run, with no atom moved. All the others leave it out.", "The hull is built from a list of measured and predicted phases of these elements, in the same method. Most of those were relaxed by a learned potential and then loosely by DFT, which in a few left the potential's cell as it was.", "In our tests the cohesive energies of 22 transition metals missed by 0.4 eV per atom on average, and a compound carries its elements' errors in proportion.", "A label such as S1 counts that element's sites, in the structure's order.", "Our list of phases has no other structure of this formula, so none was compared.", "The gap in r²SCAN+rVV10 is typically 20 to 30% too narrow, by our tests.", "With spin–orbit coupling a gap in r²SCAN+rVV10 is usually too narrow, so it needn't be nearer the real one than the gap without."], "structure": {"cell": {"a": 6.566, "b": 11.389, "c": 7.712, "beta": 106.31}, "sites": [["K", "4g", 0, 0.1656, 0], ["Sc", "4h", 0, 0.3333, 0.5], ["Te", "2c", 0, 0, 0.5], ["S", "4i", 0.2758, 0, 0.306], ["S", "8j", 0.2329, 0.1692, 0.6928]], "relaxed_in": "r²SCAN+rVV10", "before_relaxation": {"source": "a calculated one from the Alexandria database", "space_group": "C2/m", "cell": {"a": 6.621, "b": 11.485, "c": 7.834, "beta": 106.15}, "sites": [["K", "4g", 0, 0.1654, 0], ["Sc", "4h", 0, 0.3332, 0.5], ["Te", "2c", 0, 0, 0.5], ["S", "4i", 0.2766, 0, 0.309], ["S", "8j", 0.2316, 0.1695, 0.6898]]}}, "values": {"formation_energy_eV_per_atom": -1.493, "energy_above_hull_meV_per_atom": 6, "cohesive_energy_eV_per_atom": 4.33, "band_gap_eV": 2.39, "gap_is_direct": false, "least_direct_gap_eV": 2.42, "density_g_per_cm3": 2.93, "volume_Å3_per_atom": 25.16, "magnetic_order": "none", "formation_energy_with_spin_orbit_eV_per_atom": -1.489, "band_gap_with_spin_orbit_eV": 2.27, "least_direct_gap_with_spin_orbit_eV": 2.27, "dimensions_of_bonding": 3, "is_polar": false, "nearest_neighbours_Å": {"Sc–S": 2.6, "Te–S": 2.64, "K–S": 3.15}, "neighbours": {"K": "6 S (2 at 3.15 and 4 at 3.16 Å)", "Sc": "6 S at 2.60 Å [ScS₆ octahedron, angles 86 to 93°]", "Te": "6 S (4 at 2.64 and 2 at 2.65 Å) [TeS₆ octahedron, angles 86 to 94°]", "S1": "2 Sc at 2.60 Å, 1 Te at 2.65 Å and 2 K at 3.16 Å", "S2": "2 Sc at 2.60 Å, 1 Te at 2.64 Å and 2 K at 3.15 and 3.16 Å"}, "shortest_distances_of_other_pairs_Å": {"K–K": 3.77, "Sc–Sc": 3.79}, "lowest_mixture_of_other_formulas": [{"formula": "KSc3S5", "space_group": "Pnma", "share_of_atoms": 0.545, "formation_energy_eV_per_atom": -2.159, "structure_is_by_analogy": true}, {"formula": "K2TeS3", "space_group": "P2_1/c", "share_of_atoms": 0.364, "formation_energy_eV_per_atom": -0.886, "structure_is_from": "the Materials Project"}, {"formula": "S", "share_of_atoms": 0.061}, {"formula": "Te", "share_of_atoms": 0.03}], "energy_above_that_mixture_meV_per_atom": 6}, "notes_on_the_results": {"notes": ["Through its 6 S, Sc shares edges with 3 Sc and 3 Te. Through its 6 S, Te shares edges with 6 Sc. That count leaves out K.", "The formation energy is relative to bcc K, hcp Sc (ferromagnetic in r²SCAN+rVV10, unlike the real metal; the moments lower that metal by about 40 meV per Sc atom), trigonal Te and orthorhombic S₈.", "No moments survive from a start with parallel spins.", "The band gap is indirect, from a point near k = (0.01, 0.41, 0.01) to a point near k = (0, 0.6, 0). At their nearest, the two edges' k-points lie 0.11 Å⁻¹ apart. The least direct gap lies at a point near k = (0, 0.43, 0). Here k is in the reciprocal axes of the conventional cell."], "on_the_method": {"known_error": "On compounds with a large volume per atom in our tests, it missed measured formation enthalpies by 0.06 eV per atom and volumes by 1.7% on average. Its competing phases and elements may have used any of our builds. Put on one zero, their energies agreed within 0.13 meV per atom in nine of ten, but about one magnetic run in fifty ended in another state."}}, "run_times": {"relaxation_and_ground_state": ["The learned potential PET-MAD, first guess at the structure, which DFT may not use (11 atoms): 11 s on 4 vCPUs (Intel Xeon).", "r²SCAN+rVV10 single point, 2 runs (11 atoms): 5 s (3×3×3 k-mesh) and 19 s (40 k-points, spin-polarised) on 4 vCPUs (Intel Xeon).", "r²SCAN+rVV10 single point (11 atoms, 180 k-points): 5 s on 16 vCPUs (Intel Xeon).", "r²SCAN+rVV10 relaxation (11 atoms, 40 k-points, 5 steps): 11 s on 16 vCPUs (Intel Xeon).", "r²SCAN+rVV10 single point with band energies, 3 runs (11 atoms, 40 k-points): from 4 s (bands at 63 k-points) to 16 s (bands at 110 k-points) on 16 vCPUs, summing to 35 s.", "r²SCAN+rVV10 single point with band energies (11 atoms, 40 k-points, bands at 8 k-points): 6 s on 4 vCPUs (Intel Xeon).", "r²SCAN+rVV10+SOC single point with band energies, 2 runs (11 atoms, 3×3×3 k-mesh): 15 s (bands at 15 k-points) and 17 s (with a search for the band edges over many further k-points) on 16 vCPUs (Intel Xeon).", "Together these used 25 vCPU-minutes."]}}